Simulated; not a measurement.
{"formula": "PrY3S6", "space_group": "P2_1/m", "property": "infrared spectrum", "method": {"name": "r²SCAN, from the harmonic vibrations at Γ and the Born charges", "program": "our DFT code", "known_error": "In our tests of r²SCAN on 200 measured infrared and Raman lines of 41 crystals, half of the frequencies were within 1.6% and nine in ten within 7%, soft ones worst, but no intensity was compared with a measurement; none of those tests used our PAW files with 4f in the core."}, "notes": ["By symmetry, the optical modes are 20Ag + 10Bg, seen in Raman spectra alone; and 9Au + 18Bu, seen in infrared spectra alone.", "Only a few kinds of bond are examined in naming a mode's motion, so it may also stretch others.", "The lines are at their harmonic, transverse frequencies. Stability away from Γ wasn't calculated. Intensities are areas, averaged over directions and for a mole of the formula as it's written. A relative one has the largest as 100, and is null where symmetry forbids the line. Brackets give the direction of the field that is absorbed. Only the main shares of the kinetic energy are given.", "The remaining notes are on the crystal's structure and ground state.", "Pr is calculated as trivalent, with its 4f electrons held in the core, so their moment and levels are left out. Its PAW file is pslibrary's, regenerated with an added f projector that was set by agreement with VASP.", "The gap in r²SCAN is typically 20 to 30% too narrow, by our tests."], "values": {"infrared_active_lines": 27, "strongest_line_cm-1": 193, "its_intensity_km_per_mol": 1014, "total_intensity_km_per_mol": 5537, "highest_polar_longitudinal_frequency_cm-1": 362, "lines": [{"frequency_cm-1": 52, "symmetry": "Au (∥ b)", "relative_intensity": 0, "raman_active": false, "kinetic_energy": "Y 66%, S 30%"}, {"frequency_cm-1": 74, "symmetry": "Ag", "relative_intensity": null, "raman_active": true, "kinetic_energy": "Y 48%, Pr 37%, S 15%"}, {"frequency_cm-1": 75, "symmetry": "Au (∥ b)", "relative_intensity": 0, "raman_active": false, "kinetic_energy": "Y 76%, S 23%"}, {"frequency_cm-1": 75, "symmetry": "Bg", "relative_intensity": null, "raman_active": true, "kinetic_energy": "Pr 76%, Y 15%"}, {"frequency_cm-1": 77, "symmetry": "Bu (⊥ b)", "relative_intensity": 0, "raman_active": false, "kinetic_energy": "Y 47%, Pr 29%, S 24%"}, {"frequency_cm-1": 79, "symmetry": "Bg", "relative_intensity": null, "raman_active": true, "kinetic_energy": "Y 71%, S 19%"}, {"frequency_cm-1": 82, "symmetry": "Au (∥ b)", "relative_intensity": 0, "raman_active": false, "kinetic_energy": "Pr 63%, Y 29%"}, {"frequency_cm-1": 85, "symmetry": "Bu (⊥ b)", "relative_intensity": 0, "raman_active": false, "kinetic_energy": "Y 63%, Pr 21%, S 16%"}, {"frequency_cm-1": 88, "symmetry": "Bg", "relative_intensity": null, "raman_active": true, "kinetic_energy": "Y 77%, S 19%"}, {"frequency_cm-1": 89, "symmetry": "Ag", "relative_intensity": null, "raman_active": true, "kinetic_energy": "Y 67%, S 19%"}, {"frequency_cm-1": 96, "symmetry": "Bg", "relative_intensity": null, "raman_active": true, "kinetic_energy": "Y 82%"}, {"frequency_cm-1": 99, "symmetry": "Ag", "relative_intensity": null, "raman_active": true, "kinetic_energy": "Y 53%, Pr 30%, S 16%"}, {"frequency_cm-1": 116, "symmetry": "Ag", "relative_intensity": null, "raman_active": true, "kinetic_energy": "Y 42%, Pr 36%, S 22%"}, {"frequency_cm-1": 116, "symmetry": "Bu (⊥ b)", "relative_intensity": 0, "raman_active": false, "kinetic_energy": "Y 55%, S 26%, Pr 19%"}, {"frequency_cm-1": 137, "symmetry": "Ag", "relative_intensity": null, "raman_active": true, "kinetic_energy": "Pr 46%, Y 42%"}, {"frequency_cm-1": 139, "symmetry": "Bu (⊥ b)", "relative_intensity": 0, "raman_active": false, "kinetic_energy": "Y 39%, Pr 38%, S 22%"}, {"frequency_cm-1": 149, "symmetry": "Ag", "relative_intensity": null, "raman_active": true, "kinetic_energy": "Y 72%, S 18%"}, {"frequency_cm-1": 149, "symmetry": "Bu (⊥ b)", "relative_intensity": 8, "raman_active": false, "kinetic_energy": "Y 59%, S 27%"}, {"frequency_cm-1": 155, "symmetry": "Ag", "relative_intensity": null, "raman_active": true, "kinetic_energy": "Y 64%, S 26%"}, {"frequency_cm-1": 162, "symmetry": "Bu (⊥ b)", "relative_intensity": 14, "raman_active": false, "kinetic_energy": "Y 62%, S 30%"}, {"frequency_cm-1": 166, "symmetry": "Ag", "relative_intensity": null, "raman_active": true, "kinetic_energy": "S 79%, Y 19%"}, {"frequency_cm-1": 183, "symmetry": "Bu (⊥ b)", "relative_intensity": 37, "raman_active": false, "kinetic_energy": "S 77%"}, {"frequency_cm-1": 188, "symmetry": "Bu (⊥ b)", "relative_intensity": 43, "raman_active": false, "kinetic_energy": "S 73%, Y 25%", "motion": "stretches Y–S"}, {"frequency_cm-1": 189, "symmetry": "Au (∥ b)", "relative_intensity": 33, "raman_active": false, "kinetic_energy": "S 89%", "motion": "stretches Y–S"}, {"frequency_cm-1": 191, "symmetry": "Ag", "relative_intensity": null, "raman_active": true, "kinetic_energy": "S 58%, Y 36%"}, {"frequency_cm-1": 193, "symmetry": "Au (∥ b)", "relative_intensity": 100, "raman_active": false, "kinetic_energy": "S 77%, Y 19%", "motion": "stretches Y–S"}, {"frequency_cm-1": 202, "symmetry": "Bg", "relative_intensity": null, "raman_active": true, "kinetic_energy": "S 92%", "motion": "stretches Y–S"}, {"frequency_cm-1": 204, "symmetry": "Bu (⊥ b)", "relative_intensity": 28, "raman_active": false, "kinetic_energy": "S 86%"}, {"frequency_cm-1": 205, "symmetry": "Ag", "relative_intensity": null, "raman_active": true, "kinetic_energy": "S 72%, Y 25%"}, {"frequency_cm-1": 211, "symmetry": "Au (∥ b)", "relative_intensity": 34, "raman_active": false, "kinetic_energy": "S 76%, Y 24%", "motion": "stretches Y–S"}, {"frequency_cm-1": 212, "symmetry": "Bg", "relative_intensity": null, "raman_active": true, "kinetic_energy": "S 96%", "motion": "stretches Y–S"}, {"frequency_cm-1": 215, "symmetry": "Bu (⊥ b)", "relative_intensity": 74, "raman_active": false, "kinetic_energy": "S 79%, Y 21%", "motion": "stretches Y–S"}, {"frequency_cm-1": 218, "symmetry": "Au (∥ b)", "relative_intensity": 1, "raman_active": false, "kinetic_energy": "S 96%"}, {"frequency_cm-1": 218, "symmetry": "Bg", "relative_intensity": null, "raman_active": true, "kinetic_energy": "S 90%", "motion": "stretches Y–S"}, {"frequency_cm-1": 223, "symmetry": "Bg", "relative_intensity": null, "raman_active": true, "kinetic_energy": "S 92%", "motion": "stretches Y–S"}, {"frequency_cm-1": 223, "symmetry": "Ag", "relative_intensity": null, "raman_active": true, "kinetic_energy": "S 76%, Y 23%", "motion": "stretches Y–S"}, {"frequency_cm-1": 225, "symmetry": "Ag", "relative_intensity": null, "raman_active": true, "kinetic_energy": "S 83%, Y 17%", "motion": "stretches Y–S"}, {"frequency_cm-1": 230, "symmetry": "Au (∥ b)", "relative_intensity": 7, "raman_active": false, "kinetic_energy": "S 80%, Y 20%", "motion": "stretches Y–S"}, {"frequency_cm-1": 233, "symmetry": "Ag", "relative_intensity": null, "raman_active": true, "kinetic_energy": "S 86%", "motion": "stretches Y–S"}, {"frequency_cm-1": 236, "symmetry": "Bu (⊥ b)", "relative_intensity": 73, "raman_active": false, "kinetic_energy": "S 78%, Y 22%", "motion": "stretches Y–S"}, {"frequency_cm-1": 237, "symmetry": "Bu (⊥ b)", "relative_intensity": 20, "raman_active": false, "kinetic_energy": "S 74%, Y 23%", "motion": "stretches Y–S"}, {"frequency_cm-1": 246, "symmetry": "Ag", "relative_intensity": null, "raman_active": true, "kinetic_energy": "S 87%"}, {"frequency_cm-1": 248, "symmetry": "Bg", "relative_intensity": null, "raman_active": true, "kinetic_energy": "S 84%, Y 16%", "motion": "stretches Y–S"}, {"frequency_cm-1": 248, "symmetry": "Au (∥ b)", "relative_intensity": 19, "raman_active": false, "kinetic_energy": "S 88%", "motion": "stretches Y–S"}, {"frequency_cm-1": 250, "symmetry": "Bg", "relative_intensity": null, "raman_active": true, "kinetic_energy": "S 87%", "motion": "stretches Y–S"}, {"frequency_cm-1": 252, "symmetry": "Ag", "relative_intensity": null, "raman_active": true, "kinetic_energy": "S 94%", "motion": "stretches Y–S"}, {"frequency_cm-1": 256, "symmetry": "Bu (⊥ b)", "relative_intensity": 15, "raman_active": false, "kinetic_energy": "S 84%, Y 16%", "motion": "stretches Y–S"}, {"frequency_cm-1": 269, "symmetry": "Ag", "relative_intensity": null, "raman_active": true, "kinetic_energy": "S 80%, Y 18%", "motion": "stretches Y–S"}, {"frequency_cm-1": 276, "symmetry": "Bu (⊥ b)", "relative_intensity": 0, "raman_active": false, "kinetic_energy": "S 95%", "motion": "stretches Y–S"}, {"frequency_cm-1": 292, "symmetry": "Bu (⊥ b)", "relative_intensity": 2, "raman_active": false, "kinetic_energy": "S 88%", "motion": "stretches Y–S"}, {"frequency_cm-1": 295, "symmetry": "Ag", "relative_intensity": null, "raman_active": true, "kinetic_energy": "S 88%", "motion": "stretches Y–S"}, {"frequency_cm-1": 303, "symmetry": "Bu (⊥ b)", "relative_intensity": 0, "raman_active": false, "kinetic_energy": "S 79%, Y 19%", "motion": "stretches Y–S"}, {"frequency_cm-1": 305, "symmetry": "Ag", "relative_intensity": null, "raman_active": true, "kinetic_energy": "S 90%", "motion": "stretches Y–S"}, {"frequency_cm-1": 309, "symmetry": "Bu (⊥ b)", "relative_intensity": 17, "raman_active": false, "kinetic_energy": "S 85%", "motion": "stretches Y–S"}, {"frequency_cm-1": 332, "symmetry": "Bu (⊥ b)", "relative_intensity": 19, "raman_active": false, "kinetic_energy": "S 92%", "motion": "stretches Y–S"}, {"frequency_cm-1": 336, "symmetry": "Ag", "relative_intensity": null, "raman_active": true, "kinetic_energy": "S 90%", "motion": "stretches Y–S"}, {"frequency_cm-1": 347, "symmetry": "Ag", "relative_intensity": null, "raman_active": true, "kinetic_energy": "S 88%", "motion": "stretches Y–S"}]}, "structure": {"cell": {"a": 11.099, "b": 4.003, "c": 11.377, "beta": 108.72}, "sites": [["Pr", "2e", 0.0493, 0.25, 0.1947], ["Y", "2e", 0.1616, 0.25, 0.5867], ["Y", "2e", 0.441, 0.25, 0.3325], ["Y", "2e", 0.6803, 0.25, 0.0023], ["S", "2e", 0.118, 0.25, 0.963], ["S", "2e", 0.3951, 0.25, 0.5586], ["S", "2e", 0.4774, 0.25, 0.1114], ["S", "2e", 0.7349, 0.25, 0.7723], ["S", "2e", 0.8038, 0.25, 0.2515], ["S", "2e", 0.9181, 0.25, 0.5937]], "relaxed_in": "r²SCAN", "starting_structure": "a calculated one from the Materials Project"}, "ground_state": {"method": "r²SCAN", "program": "our DFT code", "energy_above_hull_meV_per_atom": 0, "magnetic_order_without_4f_moments": "none"}, "notes_on_the_results": {"notes": ["The Born charges, as means over directions and each element's atoms, are 3.90 for Pr, 3.85 for Y and −2.57 for S. A line's dipole needn't follow from the mean Born charges, since their principal values run from 3.05 to 4.57 for Y and from −3.28 to −1.84 for S."]}, "run_times": {"this_property": ["Our DFT code, r²SCAN DFPT Γ-point phonons, permittivity and Born charges with their ground state (20 atoms, 48 k-points, 336-point k-mesh for the field's response in a reduced basis): 24 min on 16 vCPUs (AMD EPYC)."]}}